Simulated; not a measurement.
{"formula": "Hf3Zn4Al2", "space_group": "C2/m", "property": "relaxed structure and formation energy", "method": {"name": "r²SCAN", "program": "dft", "known_error": "On alloys and other crystals with few anions or none in our tests, it missed measured formation enthalpies by 0.05 eV per atom and volumes by 1.5% on average. Its competing phases and elements may have used any of our builds. Put on one zero, their energies agreed within 0.13 meV per atom in nine of ten, but about one magnetic run in fifty ended in another state."}, "notes": ["A learned potential took the relaxation's first steps, and DFT finished it. No distortion of lower symmetry was looked for, except any that an order of spins or orbitals brings, so the crystal may be unstable against one.", "The values with spin–orbit coupling rest on a further run, with no atom moved. All the others leave it out.", "The hull is built from a list of measured and predicted phases of these elements, in the same method. Most of those were relaxed by a learned potential and then loosely by DFT, which in a few left the potential's cell as it was.", "In our tests the cohesive energies of 22 transition metals missed by 0.4 eV per atom on average, and a compound carries its elements' errors in proportion.", "The states at the Fermi level are averaged over about 0.1 eV.", "A label such as Hf1 counts that element's sites, in the structure's order.", "The formation energy is relative to hcp Hf, hcp Zn and fcc Al.", "Our list of phases has no other structure of this formula, so none was compared."], "structure": {"cell": {"a": 9.748, "b": 4.3, "c": 8.083, "beta": 116.94}, "sites": [["Hf", "2a", 0, 0, 0], ["Hf", "4i", 0.3342, 0, 0.332], ["Zn", "4i", 0.0586, 0, 0.3937], ["Zn", "4i", 0.2802, 0, 0.9492], ["Al", "4i", 0.3883, 0, 0.7222]], "relaxed_in": "r²SCAN", "before_relaxation": {"source": "a calculated one from the Alexandria database", "space_group": "C2/m", "cell": {"a": 9.808, "b": 4.35, "c": 8.155, "beta": 117.36}, "sites": [["Hf", "2a", 0, 0, 0], ["Hf", "4i", 0.3337, 0, 0.3325], ["Zn", "4i", 0.0579, 0, 0.3928], ["Zn", "4i", 0.2813, 0, 0.9499], ["Al", "4i", 0.3888, 0, 0.7227]]}}, "values": {"formation_energy_eV_per_atom": -0.375, "energy_above_hull_meV_per_atom": 11, "cohesive_energy_eV_per_atom": 3.95, "band_gap_eV": 0.0, "states_at_fermi_level_per_eV_per_atom": 0.37, "unenhanced_sommerfeld_coefficient_mJ_per_K2_per_mol_of_atoms": 0.88, "density_g_per_cm3": 9.36, "volume_Å3_per_atom": 16.78, "magnetic_order": "none", "formation_energy_with_spin_orbit_eV_per_atom": -0.374, "band_gap_with_spin_orbit_eV": 0.0, "states_at_fermi_level_with_spin_orbit_per_eV_per_atom": 0.38, "dimensions_of_bonding": 3, "is_polar": false, "nearest_neighbours_Å": {"Zn–Zn": 2.46, "Zn–Al": 2.49, "Hf–Zn": 2.89}, "neighbours": {"Hf1": "8 Zn (4 at 2.93, 2 at 2.94 and 2 at 2.97 Å), 4 Al at 2.94 Å and 2 Hf at 3.15 Å", "Hf2": "8 Zn at 2.89 to 2.96 Å, 4 Al (1 at 2.93, 2 at 2.94 and 1 at 2.95 Å) and 2 Hf at 3.14 and 3.15 Å", "Zn1": "1 Zn at 2.46 Å, 3 Al (2 at 2.49 and 1 at 3.11 Å) and 6 Hf at 2.92 to 2.97 Å", "Zn2": "2 Zn at 2.47 Å, 2 Al at 2.50 and 3.12 Å and 6 Hf at 2.89 to 2.96 Å", "Al": "5 Zn (3 at 2.49 to 2.50 and 2 at 3.11 to 3.12 Å) and 6 Hf (1 at 2.93, 4 at 2.94 and 1 at 2.95 Å)"}, "lowest_mixture_of_other_formulas": [{"formula": "HfZnAl", "space_group": "Imma", "share_of_atoms": 0.667, "formation_energy_eV_per_atom": -0.435, "structure_is_from": "the Materials Project"}, {"formula": "HfZn2", "space_group": "Fd-3m", "share_of_atoms": 0.333, "formation_energy_eV_per_atom": -0.288, "structure_is_from": "the Materials Project"}], "energy_above_that_mixture_meV_per_atom": 11}, "notes_on_the_results": {"notes": ["The relaxed crystal is itself among the listed phases, one from Alexandria.", "No lower state came from starting with parallel spins."]}, "run_times": {"relaxation_and_ground_state": ["The learned potential PET-MAD, first guess at the structure, which DFT may not use (9 atoms): 10 s on 4 vCPUs (Intel Xeon).", "r²SCAN single point, 2 runs (9 atoms): 12 s (72 k-points, spin-polarised) and 13 s (240 k-points, light settings) on 4 vCPUs (AMD EPYC).", "r²SCAN single point, 3 runs (9 atoms): from 9 s (240 k-points, spin-polarised, light settings) to 10 s (576 k-points) on 16 vCPUs (AMD EPYC), summing to 28 s.", "r²SCAN relaxation, 2 runs (9 atoms): 11 s (576 k-points, 4 steps) and 13 s (240 k-points, 5 steps) on 16 vCPUs (AMD EPYC).", "r²SCAN single point with band energies (9 atoms, 288 k-points, bands at 414 k-points): 13 s on 16 vCPUs (AMD EPYC).", "r²SCAN single point with density of states (9 atoms, 144 k-points, 1,152-point k-mesh for the density of states): 12 s on 16 vCPUs (AMD EPYC).", "r²SCAN+SOC single point with density of states (9 atoms, 144 k-points, 1,152-point k-mesh for the density of states): 37 s on 16 vCPUs (AMD EPYC).", "Together these used 33 vCPU-minutes."]}}